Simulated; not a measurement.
{"molecule": "RuI4", "what": "The cross section and rate for the ionisation of ruthenium tetraiodide by electrons, with its polarisability, in the gas", "formula": "I4Ru", "about": "Each species is calculated as one molecule in vacuum, in its lowest form found. Molecules are chosen to fill series, and some have never been made.", "series": ["The ions of MI4, in the gas", "The ions of RuX4, in the gas", "The ions of RuIₙ, in the gas"], "method": {"structure": "The lowest form found of the neutral, a singlet, from starts that the learned potential OrbMol-v2 proposed. It was relaxed in ωB97X-D3(BJ), in PySCF.", "cross_section": "The binary-encounter-Bethe (BEB) model of Kim and Rudd (Phys. Rev. A 50, 3954), a formula with no fitted constant, on the binding and kinetic energies of Hartree–Fock orbitals from PySCF 2.15.1. Those are in def2-TZVP. The level with the largest share (75%) of the orbital that ωB97X-D3(BJ)'s ion lacks is moved to ωB97M-V's vertical ionisation energy, as is any that lies above that, and the others keep Hartree–Fock's energies, which are often too deep. The rates depend strongly on those levels, so they're rougher than the peak. It's the total over all the ions that a collision gives, but leaves out excitation followed by autoionisation. Orbitals of like energies are listed together. Atoms beyond Ne have that basis uncontracted, and SBKJC core potentials, after Huo and Kim (Chem. Phys. Lett. 319, 576). Ionisation from those cores is left out.", "on_G₀W₀'s_levels": "The same sum, on ωB97X-D3(BJ)'s orbitals in that basis, with their binding energies from PySCF's G₀W₀ (density-fitted, by analytic continuation), and with no level moved. Each estimates a band of the photoelectron spectrum, without spin–orbit coupling, though beyond about 20 eV a real band often breaks up into satellites. Levels that DFT puts deeper than 40 eV only keep DFT's energies, and are marked so. A level's make-up is Löwdin's, in the free atoms' orbitals.", "dipole_and_polarisability": "ωB97M-V without its VV10 term, in PySCF, with all electrons in x2c-TZVPPall and diffuse functions. The polarisability is the electronic part alone, from the dipole in small static fields."}, "checks_against_measurements": ["On 1 measured peak cross section of a transition metal's compound, BEB on Hartree–Fock's levels is off by 0.30 Å² (2.0%), but that is too few to judge. BEB on G₀W₀'s levels is off by 9.7%.", "The rates, and the cross sections away from the peak, aren't checked.", "On 23 measured first photoelectron bands of transition metals' compounds (mostly closed shells), G₀W₀ is off by a mean of 0.25 eV (2.6%) and at most 0.7 eV, which passes the limit of 5% that was set beforehand. Their deeper levels aren't checked.", "On 16 measured polarisabilities (of hydrides, halides, three metallocenes and OsO4), ωB97M-V is off by a mean of 0.31 Å³ (3.6%), which passes the limit of 6% that was set beforehand, as do its trends. It had no case like this one, so this counts as unchecked."], "doubts": ["Some of these results are doubtful; see the notes after them."], "vertical_ionisation_energy_eV": {"ωB97M-V": 8.54, "PBE0-D3(BJ)": 8.13, "r²SCAN-D4": 7.88, "B2GP-PLYP-D3(BJ)": 7.95, "CCSD(T)": 8.14}, "Hartree–Fock_orbitals_[binding_eV,kinetic_eV,electrons]": [[10.0, 25.5, 4, "moved to the ionisation energy"], [10.1, 14.2, 6], [11.6, 12.7, 6], [12.6, 14.6, 2], [13.2, 31.9, 6], [15.8, 58.5, 4], [24.6, 12.2, 6], [25.1, 10.2, 2], [63.5, 60.2, 6], [91.0, 37.4, 2]], "BEB_cross_section_Å²": {"10 eV": 0.658, "12 eV": 2.77, "15 eV": 7.32, "20 eV": 13.6, "30 eV": 20.6, "50 eV": 24.7, "70 eV": 24.5, "100 eV": 22.7, "200 eV": 16.8, "500 eV": 9.41, "1000 eV": 5.59}, "its_peak": {"eV": 57, "Å²": 24.8}, "BEB_rate_coefficient_for_Maxwellian_electrons_m³_per_s": {"kT = 2 eV": {"value": 1.4e-15, "with_the_methods'_highest_and_lowest_ionisation_energies": [1.4e-15, 1.8e-15]}, "kT = 3 eV": {"value": 9.5e-15, "with_the_methods'_highest_and_lowest_ionisation_energies": [9.5e-15, 1.1e-14]}, "kT = 5 eV": {"value": 5.1e-14, "with_the_methods'_highest_and_lowest_ionisation_energies": [5.1e-14, 5.6e-14]}, "kT = 10 eV": {"value": 2.2e-13, "with_the_methods'_highest_and_lowest_ionisation_energies": [2.2e-13, 2.3e-13]}}, "on_G₀W₀'s_levels": {"G₀W₀_levels_[binding_eV,kinetic_eV,electrons,make-up]": [[8.5, 36.5, 4, "70% I 5p, 30% Ru 4d"], [9.5, 14.4, 6, "100% I 5p"], [10.7, 13.0, 6, "98% I 5p"], [11.8, 14.7, 2, "86% I 5p"], [12.0, 34.8, 6, "50% I 5p, 46% Ru 4d"], [12.0, 44.2, 4, "70% Ru 4d, 30% I 5p"], [21.1, 12.3, 6, "95% I 5s"], [21.5, 10.4, 2, "80% I 5s"], [55.4, 60.4, 6, "99% Ru 4p", "DFT's"], [78.9, 37.5, 2, "98% Ru 4s", "DFT's"]], "BEB_cross_section_Å²": {"10 eV": 0.858, "12 eV": 3.62, "15 eV": 9.29, "20 eV": 16.2, "30 eV": 24.0, "50 eV": 28.2, "70 eV": 27.8, "100 eV": 25.6, "200 eV": 18.9, "500 eV": 10.5, "1000 eV": 6.24}, "its_peak": {"eV": 56, "Å²": 28.3}, "BEB_rate_coefficient_for_Maxwellian_electrons_m³_per_s": {"kT = 2 eV": 1.8e-15, "kT = 3 eV": 1.2e-14, "kT = 5 eV": 6.3e-14, "kT = 10 eV": 2.6e-13}, "agreement": "Its first level, at 8.54 eV, is 1% below ωB97M-V's vertical ionisation energy without its spin–orbit shift. Its peak is 14% above that on Hartree–Fock's levels, and its rate at kT = 3 eV is 25% above theirs."}, "in_ωB97M-V": {"dipole_moment_D": 0.0, "mean_polarisability_Å³": 29.5}, "atoms_in_ωB97X-D3(BJ)_Å": "Ru 0.000 0.000 0.000; I 0.586 -2.382 0.132; I 0.101 0.739 -2.340; I 1.587 1.309 1.342; I -2.275 0.334 0.865", "notes_on_the_results": {"doubts": ["ωB97M-V is 0.40 eV from CCSD(T) for the vertical ionisation energy, so the main value is unsure."]}, "run_times": ["ωB97X-D3(BJ) relaxations of a neutral species, with its vibrations, and its single points in four functionals and with spin–orbit coupling, and its ions at that structure, its Hartree–Fock orbitals and its dipole in small fields, in PySCF (5 atoms): 2,217 s on 8 vCPUs (Intel Xeon).", "ωB97X-D3(BJ) single points of a neutral and its cation, with the neutral's Hartree–Fock orbitals and G0W0 levels, in PySCF (5 atoms): 141 s on 8 vCPUs (Intel Xeon)."]}